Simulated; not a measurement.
{"formula": "Mg3Sb2", "space_group": "C2/m", "property": "Mössbauer parameters", "of": {"nucleus": "121Sb"}, "method": {"name": "r²SCAN+rVV10", "program": "dft", "known_error": "In our tests its isomer shifts missed 16 measured ones by 0.5 mm/s on average, and its quadrupole couplings missed 83 measured ones of various elements, three of them Sb's, by 10% in the median."}, "notes": ["The parameters are for atoms at rest. Velocities are for the γ ray of 37.13 keV. The coupling is eQVzz, for the ground level's tabulated quadrupole moment Q of −543 mb (Stone, IAEA, INDC(NDS)-0833, 2021). A site's number counts its element's sites in the structure's order.", "The isomer shift is against InSb, from the density at the nucleus by a straight line that is fitted to the measured shifts of 16 sites. In our tests that line put InSb itself at +0.47 mm/s, and not at zero. How well it ranks similar crystals hasn't been tested.", "Spin–orbit coupling is left out, which can move the gradients at and beside Sb. In our tests it moved some heavy elements' by next to nothing, and Bi's in Bi₂Se₃ by over half.", "The remaining notes are on the crystal's structure and ground state.", "Without spin–orbit coupling, a narrow gap in r²SCAN+rVV10 of a compound of Sb, Te, Hg or Tl can be too wide as well as too narrow.", "With spin–orbit coupling a gap in r²SCAN+rVV10 is usually too narrow, so it needn't be nearer the real one than the gap without."], "caution": "The crystal's structure or ground state is in some doubt; see the notes after the results.", "structure": {"cell": {"a": 17.412, "b": 4.432, "c": 10.698, "beta": 101.38}, "sites": [["Mg", "2a", 0, 0, 0], ["Mg", "4i", 0.0298, 0, 0.6622], ["Mg", "4i", 0.2894, 0, 0.3869], ["Mg", "4i", 0.3203, 0, 0.0219], ["Mg", "4i", 0.3742, 0, 0.7173], ["Sb", "4i", 0.132, 0, 0.4841], ["Sb", "4i", 0.1899, 0, 0.1462], ["Sb", "4i", 0.4657, 0, 0.1761]], "relaxed_in": "r²SCAN+rVV10", "starting_structure": "a calculated one from the Alexandria database"}, "values": {"sites": {"Sb1": {"isomer_shift_mm_per_s": 1.37, "quadrupole_coupling_mm_per_s": -1.35, "Vzz_1e21_V_per_m2": 3.07, "asymmetry": 0.33, "Vzz_axis": "along a"}, "Sb2": {"isomer_shift_mm_per_s": 1.37, "quadrupole_coupling_mm_per_s": 0.61, "Vzz_1e21_V_per_m2": -1.4, "asymmetry": 0.79, "Vzz_axis": "along b"}, "Sb3": {"isomer_shift_mm_per_s": 1.55, "quadrupole_coupling_mm_per_s": 0.85, "Vzz_1e21_V_per_m2": -1.94, "asymmetry": 0.16, "Vzz_axis": "towards a neighbouring Mg"}}, "mean_isomer_shift_mm_per_s": 1.43}, "ground_state": {"method": "r²SCAN+rVV10", "program": "dft", "energy_above_hull_meV_per_atom": 33, "magnetic_order": "none"}, "notes_on_the_results": {"notes": ["By Löwdin's projections, Sb1's valence shell holds 1.81 s and 4.97 p electrons, of which the p orbital along the axis of Vzz holds 1.66 electrons, and the two across it 1.66 each on average; Sb2's valence shell holds 1.80 s and 4.97 p electrons, of which the p orbital along the axis of Vzz holds 1.67 electrons, and the two across it 1.65 each on average; Sb3's valence shell holds 1.79 s and 5.02 p electrons, of which the p orbital along the axis of Vzz holds 1.67 electrons, and the two across it 1.67 each on average. These counts move charge from anions to cations, so they compare only between sites with like neighbours, and to about 0.03 electron. In our tests an imbalance of under 0.2 electron followed the gradient poorly. In a few test crystals an s electron was worth about −19 mm/s of shift, and a p electron +1.", "The remaining notes are on the crystal's structure and ground state.", "The crystal lies 33 meV per atom above another structure of this formula, one from the Materials Project in space group Ia-3.", "Another structure of this formula, a measured one (COD 1539534) in space group P-3m1, lies 26 meV per atom below the crystal."]}, "run_times": {"this_property": ["r²SCAN+rVV10 single point with electric field gradients (15 atoms, 108 k-points): 12 s on 16 vCPUs (AMD EPYC).", "r²SCAN+rVV10 single point (15 atoms, 108 k-points): 22 s on 16 vCPUs (AMD EPYC).", "Together these used 9.1 vCPU-minutes."]}}